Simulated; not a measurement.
{"formula": "Rb2PaU2S6", "space_group": "C2/m", "property": "band gap", "method": {"name": "HSE06, without phonons or spin–orbit coupling", "program": "dft", "known_error": "We have no test on such magnets, and in our tests on four magnetic dioxides of actinides HSE06 missed the measured gap by 0.3 eV on average."}, "notes": ["HSE06 with spin–orbit coupling isn't set up here for magnets.", "Spin–orbit coupling, which is left out, splits a partly filled f shell, and may change this gap markedly.", "Coordinates of k are in the reciprocal axes of the conventional cell.", "The remaining notes are on the crystal's structure and ground state.", "Few compounds of Pa have been made, so a missing competing phase is likelier than usual.", "A partly filled 5f shell has several states in r²SCAN, and a calculation can end in one that is up to 0.1 eV per atom above the lowest, with another gap and another ranking of the magnetic orders.", "The ground state's moments on protactinium and uranium are the spins alone, without the orbital moments that spin–orbit coupling brings. The real moments on protactinium and uranium, and their order, may be quite different, or they may vanish.", "r²SCAN puts the filled 5f levels of protactinium and uranium too high and the empty ones too low, so the real gap may be much wider than r²SCAN's.", "The ground state's two gaps alone don't show whether spin–orbit coupling has inverted the bands.", "r²SCAN+rVV10 can choose the wrong magnetic order, or give one to a crystal that really has none."], "caution": "The crystal's structure or ground state is in some doubt; see the notes after the results.", "structure": {"cell": {"a": 7.061, "b": 12.183, "c": 8.147, "beta": 106.77}, "sites": [["Rb", "4g", 0, 0.1682, 0], ["Pa", "2c", 0, 0, 0.5], ["U", "4h", 0, 0.3346, 0.5], ["S", "4i", 0.2599, 0, 0.3059], ["S", "8j", 0.2271, 0.1644, 0.6929]], "relaxed_in": "r²SCAN+rVV10", "starting_structure": "a calculated one from the Alexandria database"}, "values": {"band_gap_eV": 0.87, "gap_type": "direct", "valence_top_at": "zone-boundary point k = (0, 1, 0)", "conduction_bottom_at": "zone-boundary point k = (0, 1, 0)", "least_direct_gap_eV": 0.87, "band_gap_with_spin_orbit_eV": null}, "ground_state": {"method": "r²SCAN+rVV10", "program": "dft", "energy_above_hull_meV_per_atom": 36, "band_gap_eV": 0.25, "band_gap_with_spin_orbit_eV": 0.07, "magnetic_order": "ferromagnetic", "kind_of_order_is_decided_in_this_method": false}, "notes_on_the_results": {"notes": ["Both edges belong to the majority spin.", "The remaining notes are on the crystal's structure and ground state.", "The magnetic order is undecided, since the lowest states are too close to rank with confidence.", "The gap depends on the order: in r²SCAN+rVV10 and on the same k-points, another state, with opposed spins and no net moment, has a gap that is 0.10 eV wider."]}, "run_times": {"this_property": ["HSE06 single point with band energies, 3 runs (11 atoms, 3×3×3 k-mesh, spin-polarised): from 4.9 min (bands at 9 k-points) to 10 min (bands at 5 k-points) on 16 vCPUs (Intel Xeon), summing to 25 min.", "PBEsol+U single point, 2 runs (11 atoms, 8 k-points, spin-polarised): 31 s to 2.1 min each on 4 vCPUs (Intel Xeon).", "PBEsol+U search for the lowest filling of the orbitals (11 atoms, 8 k-points, spin-polarised, light settings): 85 s on 4 vCPUs (Intel Xeon).", "Together these used 6.9 vCPU-hours."]}}